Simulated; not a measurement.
{"material": "amorphous SiO₂/largely crystalline HfO₂ with an oxide layer of 75% Mo and 25% Tc", "family": "dipole layers between amorphous silica and largely crystalline hafnia", "design": {"dopant": "Tc", "codopant": "Mo", "share": 75}, "added_cations_1e14_per_cm2": {"Mo": 5.44, "Tc": 1.81}, "method": "Learned potentials made this structure. NEP89 quenched the two films, and PET-MAD relaxed them, and then, with every mass set to 25 u, melted the middle of the stack at 5000 K, held it at 3200 K for 4.5 ps, cooled it to 1400 K in 9 ps and then to 100 K, and relaxed it. r²SCAN at 500 eV (PAW, Γ point, dipole correction) then relaxed it for up to 12 steps, towards 0.12 eV/Å. Atoms tagged 0 stayed where the potentials put them, and those tagged 2 moved as one body. The undoped stacks' and crystalline oxides' values were calculated beforehand in the DFT code, with the same PAW files. A threshold shift is the vacuum step of a blank, which is the same stack with a layer of HfO₂, less this stack's. In trials with Tc alone, no chain of bonds joined the silica to the hafnia in 8 of 11 cells. The shift of such a cell is that of two separate faces with the oxide between them, and not of a bonded gate stack.", "check_against_measurements": "This method missed its check: for six elements, differences between mean shifts were 0.32 V off, where 0.25 was allowed and predicting no change gives 0.44. That supports a large change's direction, and not its size. The other quantities are unchecked. No measured shift was compared for Mo. No measured shift was compared for Tc.", "limits": "There is no silicon channel, gate metal or fixed charge, and the layer was put at the interface by hand. The potentials have no explicit long-range electrostatics. PET-MAD's energies favour large dipoles more than r²SCAN's do, so it probably exaggerates differences between layers. The slab's free faces can set its gap. The melt's height is fixed by an assumed volume for each oxide, which the added thickness mostly repeats.", "note": "This is one small glass. Its step scatters from glass to glass by 0.6 to 1.2 V, depending on the layer, so only the mean of many is a prediction. A state's shares are as the DFT code divides it among the atoms, and another division would give other shares.", "zero_of_the_shifts": "The blank only adds HfO₂ to HfO₂, which should shift nothing, yet its vacuum step lies 0.26 ± 0.05 V from that of the stack with no layer, for an unknown cause. So the zero of these shifts is unsure by about that much, and those from the blank were mostly more negative than the measured ones.", "r2SCAN": {"vacuum_step_hafnia_less_silica_eV": 0.463, "slab_gap_eV": 0.608, "highest_filled_state_shares": {"O": 0.93, "Si": 0.0, "Hf": 0.07, "Mo": 0.0, "Tc": 0.0}, "lowest_empty_state_shares": {"O": 0.48, "Si": 0.01, "Hf": 0.0, "Mo": 0.07, "Tc": 0.44}, "threshold_shift_V": -1.48, "largest_force_left_eV_per_angstrom": 0.384, "dopants": {"Mo": {"effective_coordination_number": 4.15, "oxygen_bond_angstrom": 1.796, "share_of_its_oxygens_on_Si": 0.26, "share_of_its_oxygens_on_Hf": 0.41}, "Tc": {"effective_coordination_number": 3.85, "oxygen_bond_angstrom": 1.72, "share_of_its_oxygens_on_Si": 0.12, "share_of_its_oxygens_on_Hf": 0.38}}, "Si_O_Si_bridges": 44, "oxygens_on_one_Si": 8, "O_O_bonds": 0}, "structure_from_the_learned_potentials": {"cell_angstrom": [10.5, 10.5, 31.0], "elements": "O Si O O O Si Si Si Si O O Si O O O O Si O O O O O O Si O Si O O O O O Si O O O O Si O O Si O O Si O Si Si O O O Si Si Si Si O Si Si O Si O O O Si Si O O O O O O O O O O Hf O O O Hf Hf Hf O O O Hf O O O O Hf Hf Hf Hf O Hf Hf O O O O O Hf Hf O O O Hf Hf Hf O O O O O O O Hf O O O O O O O Hf O O Hf Hf Hf O O Hf O O O O Hf O O O O O O Hf O O O O Mo Mo Mo O O O O O O O O O O O Mo Tc O Mo O O Tc O O O O O O O Mo", "tags": "100111011111110000011000110101110111101010111000010100011101000001110001222211122121211111112122112221212221222211121112211212122111221122112212111111111111111111111111111111111", "positions_angstrom": [[4.552, 0.706, 11.477], [4.524, 10.298, 5.755], [1.972, 4.996, 6.301], [3.03, 10.437, 9.582], [4.729, 4.161, 10.824], [7.341, 3.489, 14.245], [3.104, 3.962, 6.871], [9.213, 7.0, 11.977], [5.608, 10.017, 11.196], [0.953, 8.495, 10.184], [7.698, 7.217, 12.467], [1.611, 0.592, 13.091], [3.23, 2.45, 9.758], [7.338, 2.386, 9.672], [4.598, 0.019, 7.393], [3.506, 0.895, 5.091], [0.924, 6.164, 6.766], [7.426, 4.479, 6.148], [9.435, 8.549, 8.465], [1.762, 9.579, 12.569], [7.017, 0.254, 11.337], [1.912, 10.171, 6.696], [0.801, 6.593, 8.335], [9.848, 1.529, 6.099], [1.721, 6.986, 12.164], [5.921, 4.829, 11.676], [3.828, 8.836, 5.531], [8.947, 1.967, 11.616], [4.62, 3.964, 6.204], [7.5, 4.375, 15.603], [2.203, 4.752, 10.748], [10.425, 7.578, 9.301], [3.237, 8.404, 8.049], [8.867, 3.087, 13.921], [5.35, 6.282, 12.066], [2.327, 2.836, 18.249], [3.214, 1.125, 10.656], [7.57, 10.186, 7.348], [9.986, 8.378, 12.357], [2.565, 8.672, 6.575], [0.142, 1.152, 13.45], [9.697, 3.078, 6.506], [9.853, 2.424, 12.834], [5.552, 8.865, 12.318], [6.146, 7.463, 12.817], [2.15, 1.126, 5.974], [9.974, 0.565, 7.412], [9.91, 5.659, 6.382], [6.497, 2.114, 6.735], [3.398, 4.042, 9.888], [7.138, 0.727, 6.164], [8.025, 1.231, 10.568], [8.919, 4.444, 6.854], [8.658, 4.427, 8.472], [4.135, 9.626, 8.678], [7.36, 3.977, 9.328], [5.363, 9.345, 9.712], [1.013, 8.402, 11.806], [6.092, 4.233, 8.35], [2.14, 1.44, 11.823], [2.488, 2.455, 6.87], [8.942, 10.105, 8.23], [6.124, 3.7, 6.807], [1.508, 7.546, 6.092], [8.492, 1.073, 5.32], [7.211, 4.847, 10.679], [8.906, 0.238, 9.688], [9.477, 6.763, 10.369], [3.309, 4.565, 8.336], [6.03, 0.002, 5.219], [0.724, 1.404, 5.242], [6.468, 4.129, 13.046], [3.623, 2.826, 24.091], [5.373, 3.943, 24.372], [0.126, 5.353, 23.89], [5.366, 5.314, 25.841], [2.946, 8.572, 14.94], [7.092, 0.341, 21.782], [7.122, 5.582, 21.787], [7.126, 1.36, 25.481], [7.123, 0.103, 23.9], [8.878, 1.349, 21.89], [1.872, 0.064, 25.853], [5.384, 2.977, 20.611], [7.12, 8.077, 24.082], [3.698, 1.902, 20.286], [2.097, 9.435, 22.324], [9.915, 9.725, 15.943], [2.102, 8.616, 20.346], [1.934, 2.934, 20.562], [8.713, 2.814, 20.476], [8.75, 8.237, 20.541], [3.611, 5.354, 23.89], [0.703, 6.016, 18.404], [8.876, 3.942, 24.375], [8.869, 5.316, 25.842], [1.904, 1.646, 22.198], [5.404, 9.377, 22.295], [8.878, 0.064, 25.851], [5.373, 0.064, 25.855], [5.37, 9.194, 24.382], [3.514, 5.665, 21.762], [3.62, 0.102, 23.898], [6.832, 7.03, 20.252], [0.125, 2.827, 24.092], [3.616, 6.605, 25.476], [1.873, 3.944, 24.378], [0.326, 0.385, 21.672], [0.124, 0.104, 23.894], [0.119, 8.078, 24.085], [5.377, 2.507, 25.901], [1.865, 7.757, 25.905], [8.997, 4.165, 22.064], [10.239, 7.168, 16.849], [7.102, 4.241, 20.336], [3.624, 1.357, 25.481], [9.95, 6.651, 19.831], [5.35, 6.833, 22.204], [0.678, 4.557, 19.906], [1.876, 2.506, 25.909], [5.371, 7.754, 25.903], [1.786, 6.806, 21.517], [5.348, 4.263, 22.23], [7.118, 6.607, 25.471], [8.815, 6.724, 21.992], [7.116, 5.353, 23.886], [3.539, 0.443, 21.738], [8.871, 9.195, 24.378], [0.125, 1.356, 25.482], [3.66, 3.729, 16.045], [9.242, 9.147, 18.563], [0.09, 5.636, 21.639], [7.127, 2.828, 24.088], [8.866, 7.757, 25.902], [2.712, 5.52, 17.926], [1.836, 4.302, 22.206], [1.869, 9.195, 24.379], [3.618, 8.078, 24.091], [5.071, 3.505, 18.344], [5.364, 1.467, 22.081], [1.87, 5.315, 25.852], [8.874, 2.507, 25.908], [8.567, 9.364, 22.229], [0.119, 6.609, 25.475], [7.237, 7.969, 16.865], [9.972, 5.783, 12.742], [1.451, 7.943, 18.535], [6.859, 9.398, 20.272], [5.41, 8.167, 20.843], [3.026, 10.001, 15.83], [1.279, 5.156, 12.338], [1.749, 9.982, 17.019], [4.124, 9.491, 20.24], [2.199, 4.854, 13.692], [6.406, 9.774, 14.994], [2.462, 0.673, 14.486], [5.26, 6.191, 16.851], [7.022, 1.726, 20.217], [1.892, 0.102, 20.206], [0.105, 2.023, 20.277], [3.601, 4.367, 20.288], [0.082, 9.037, 20.789], [8.574, 4.392, 17.176], [5.744, 7.659, 16.199], [10.335, 4.655, 17.023], [10.443, 8.87, 17.31], [6.517, 2.151, 14.656], [0.414, 3.494, 12.282], [3.514, 3.947, 17.695], [5.861, 7.262, 14.411], [3.951, 7.15, 20.224], [4.6, 8.83, 16.832], [4.4, 0.798, 16.308], [8.527, 3.033, 18.283], [7.158, 0.79, 17.184], [8.001, 5.7, 18.045], [6.177, 0.76, 15.823]]}, "structure_after_r2SCAN": {"cell_angstrom": [10.5, 10.5, 31.0], "elements": "O Si O O O Si Si Si Si O O Si O O O O Si O O O O O O Si O Si O O O O O Si O O O O Si O O Si O O Si O Si Si O O O Si Si Si Si O Si Si O Si O O O Si Si O O O O O O O O O O Hf O O O Hf Hf Hf O O O Hf O O O O Hf Hf Hf Hf O Hf Hf O O O O O Hf Hf O O O Hf Hf Hf O O O O O O O Hf O O O O O O O Hf O O Hf Hf Hf O O Hf O O O O Hf O O O O O O Hf O O O O Mo Mo Mo O O O O O O O O O O O Mo Tc O Mo O O Tc O O O O O O O Mo", "tags": "100111011111110000011000110101110111101010111000010100011101000001110001222211122121211111112122112221212221222211121112211212122111221122112212111111111111111111111111111111111", "positions_angstrom": [[4.513, 0.673, 11.514], [4.524, 10.298, 5.755], [1.972, 4.996, 6.301], [3.02, 10.431, 9.561], [4.655, 4.294, 10.811], [7.159, 3.318, 14.168], [3.104, 3.962, 6.871], [9.282, 6.986, 12.0], [5.653, 10.074, 11.211], [0.966, 8.508, 10.156], [7.776, 7.21, 12.494], [1.576, 0.539, 13.007], [3.344, 2.424, 9.744], [7.323, 2.402, 9.631], [4.598, 0.019, 7.393], [3.506, 0.895, 5.091], [0.924, 6.164, 6.766], [7.426, 4.479, 6.148], [9.435, 8.549, 8.465], [1.877, 9.533, 12.498], [7.018, 0.408, 11.377], [1.912, 10.171, 6.696], [0.801, 6.593, 8.335], [9.848, 1.529, 6.099], [1.751, 6.906, 12.04], [5.893, 4.872, 11.652], [3.828, 8.836, 5.531], [9.11, 2.125, 11.408], [4.62, 3.964, 6.204], [7.342, 4.231, 15.488], [2.068, 4.562, 10.727], [10.43, 7.584, 9.302], [3.237, 8.404, 8.049], [8.644, 2.759, 13.853], [5.406, 6.343, 12.081], [1.987, 3.088, 18.258], [3.215, 1.107, 10.644], [7.57, 10.186, 7.348], [10.081, 8.348, 12.372], [2.565, 8.672, 6.575], [0.03, 0.934, 13.268], [9.697, 3.078, 6.506], [9.806, 2.318, 12.839], [5.69, 8.912, 12.32], [6.233, 7.496, 12.84], [2.15, 1.126, 5.974], [9.974, 0.565, 7.412], [9.91, 5.659, 6.382], [6.497, 2.114, 6.735], [3.363, 4.022, 9.881], [7.138, 0.727, 6.164], [8.061, 1.298, 10.544], [8.919, 4.444, 6.854], [8.658, 4.427, 8.472], [4.135, 9.626, 8.678], [7.356, 3.993, 9.323], [5.378, 9.401, 9.721], [1.086, 8.356, 11.77], [6.092, 4.233, 8.35], [2.08, 1.424, 11.746], [2.488, 2.455, 6.87], [8.942, 10.105, 8.23], [6.124, 3.7, 6.807], [1.508, 7.546, 6.092], [8.492, 1.073, 5.32], [7.183, 4.88, 10.653], [8.859, 0.214, 9.69], [9.504, 6.77, 10.381], [3.309, 4.565, 8.336], [6.03, 0.002, 5.219], [0.724, 1.404, 5.242], [6.4, 4.059, 12.953], [3.319, 3.151, 24.031], [5.069, 4.268, 24.312], [-0.178, 5.678, 23.83], [5.062, 5.638, 25.781], [2.134, 8.692, 15.14], [6.782, 0.65, 21.726], [6.832, 5.884, 21.723], [6.822, 1.685, 25.422], [6.819, 0.428, 23.84], [8.56, 1.672, 21.881], [1.568, 0.388, 25.794], [5.084, 3.272, 20.558], [6.816, 8.402, 24.023], [3.391, 2.204, 20.256], [1.772, 9.732, 22.25], [9.678, 9.95, 15.888], [1.795, 8.925, 20.279], [1.62, 3.217, 20.53], [8.423, 3.102, 20.468], [8.43, 8.54, 20.498], [3.307, 5.678, 23.83], [0.368, 6.272, 18.358], [8.572, 4.266, 24.315], [8.566, 5.641, 25.782], [1.594, 1.931, 22.151], [5.09, 9.699, 22.233], [8.574, 0.389, 25.792], [5.069, 0.389, 25.795], [5.066, 9.519, 24.322], [3.203, 5.964, 21.687], [3.316, 0.427, 23.838], [6.535, 7.316, 20.208], [-0.179, 3.151, 24.033], [3.312, 6.93, 25.416], [1.569, 4.269, 24.319], [0.007, 0.668, 21.627], [-0.179, 0.429, 23.834], [-0.185, 8.403, 24.026], [5.073, 2.831, 25.842], [1.561, 8.082, 25.845], [8.692, 4.492, 22.019], [9.802, 7.413, 16.869], [6.82, 4.529, 20.282], [3.32, 1.682, 25.422], [9.608, 6.934, 19.747], [5.045, 7.158, 22.157], [0.348, 4.843, 19.853], [1.572, 2.831, 25.849], [5.067, 8.079, 25.844], [1.459, 7.107, 21.425], [5.03, 4.601, 22.143], [6.814, 6.932, 25.411], [8.524, 7.051, 21.947], [6.812, 5.677, 23.826], [3.24, 0.74, 21.686], [8.567, 9.519, 24.318], [-0.179, 1.68, 25.422], [3.317, 3.853, 16.036], [8.852, 9.472, 18.478], [-0.22, 5.945, 21.596], [6.823, 3.152, 24.028], [8.562, 8.081, 25.843], [2.39, 5.764, 17.803], [1.526, 4.615, 22.148], [1.565, 9.519, 24.319], [3.314, 8.402, 24.032], [4.75, 3.776, 18.317], [5.065, 1.792, 22.033], [1.566, 5.639, 25.792], [8.57, 2.832, 25.849], [8.306, 9.699, 22.164], [-0.185, 6.933, 25.416], [6.756, 8.102, 17.169], [10.014, 5.749, 12.745], [1.126, 8.228, 18.426], [6.556, 9.696, 20.232], [5.1, 8.46, 20.803], [2.63, 10.11, 15.897], [1.31, 5.081, 12.373], [1.413, 10.411, 17.068], [3.826, 9.788, 20.188], [2.383, 4.936, 13.63], [6.08, 9.737, 15.193], [2.382, 0.74, 14.408], [4.968, 6.244, 16.649], [6.724, 2.02, 20.164], [1.598, 0.402, 20.141], [-0.2, 2.293, 20.251], [3.261, 4.673, 20.203], [-0.234, 9.356, 20.66], [8.336, 4.463, 17.105], [5.475, 7.764, 16.168], [10.065, 4.881, 16.967], [10.096, 9.108, 17.305], [6.187, 2.054, 14.508], [0.454, 3.434, 12.687], [3.178, 4.172, 17.672], [5.958, 7.318, 14.434], [3.643, 7.438, 20.163], [4.122, 8.788, 16.648], [4.13, 0.836, 16.424], [8.351, 3.176, 18.28], [6.904, 1.056, 17.139], [7.606, 5.768, 17.859], [5.857, 0.828, 15.854]]}, "run_times": ["melt and quench of 2 cells with the learned potential PET-MAD, 64 runs (177 atoms): 2,484 to 8,202 s each on 4 vCPUs (AMD EPYC, Intel Xeon).", "r²SCAN relaxation, 128 runs (177 atoms): 149 to 1,150 s each on 16 vCPUs (AMD EPYC, Intel Xeon).", "HSE06 single point, 4 runs (177 atoms): 838 to 1,922 s each on 16 vCPUs (AMD EPYC, Intel Xeon)."]}